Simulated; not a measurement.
{"formula": "CdSe", "space_group": "P6_3mc", "property": "a dopant's or impurity's charge states, levels and formation energy", "of": {"defect": "interstitial Al"}, "series": ["Guests between the atoms in CdSe (P6_3mc)", "Al between the atoms in different crystals"], "results": {"r²SCAN+rVV10": {"method": {"name": "r²SCAN+rVV10 supercell at one k-point, searched from several starting structures in PBEsol, with more supplied afterwards, corrected for its size, and set against HSE06's band edges, with the energies of the states that are stable or nearly so from a larger supercell of 96 atoms at four k-points", "program": "VASP 6.6.1 for the supercells and the alignment of the band edges, and our DFT code for the host's permittivities, gap in HSE06 and competing phases, with our own scripts for the search, the relaxations and the size correction", "known_error": "As it's run here, against 10 measured levels of interstitials (all in Si or Ge), this method was 0.08 eV off on average, or 7% of the gap (18% at worst), where guessing mid-gap is 27% off. Any that it didn't find in the gap (2) count as at its edge. That passed our mark. The tests of the method as it's run here weren't blind: the calculation, and our rules for which values count, were refined after results on those cases had been seen, though nothing was fitted to them. Formation energies were checked only for 8 interstitial 3d metals in Si, and were 0.43 eV (16%) from measured ones on average, and mostly too low.", "formation_energies": "They are VASP's, all lowered by 0.07 eV, which is our DFT code's difference from it on single points at a charge of +3, each with its own elements. That is because VASP's PAW files here are lighter."}, "values": {"host_band_gap_in_HSE06_eV": 1.58, "stable_charges": [3, 2, 1, 0], "further_charges_may_be_stable": true, "transition_levels": [{"charges": "+3/+2", "above_valence_band_eV": 1.16, "below_conduction_band_eV": 0.43}, {"charges": "+2/+1", "above_valence_band_eV": 1.22, "below_conduction_band_eV": 0.36}, {"charges": "+1/0", "rests_on": "a hydrogen-like model with r²SCAN's band mass", "above_valence_band_eV": 1.57, "below_conduction_band_eV": 0.02, "kind": "shallow donor"}], "formation_energy_with_fermi_level_at_valence_band_top_eV": {"+3": -1.73, "+2": -0.57, "+1": 0.65, "0": 2.22}, "formation_energy_with_fermi_level_in_mid_gap_eV": 0.65, "growth_for_these_energies": {"favours_the_defect": "most", "chemical_potentials_from_elements_at_0_K_eV": {"Al": -0.44}, "in_equilibrium_with": ["elemental Cd", "solid CdAl₂Se₄ from the Materials Project"]}, "unpaired_electrons": {"+3": 0, "+2": 1, "+1": 0}, "capture_of_a_carrier": {"check_of_the_relaxation_energy": {"method": "r²SCAN+rVV10 in VASP, on its own structures, corrected for each cell's size", "in_the_first_supercell_at_one_k_point_eV": 0.45, "in_96_atoms_with_four_k_points_eV": 0.36, "note": "If the defect's level is nearly degenerate, those four can hide a real Jahn–Teller distortion, and that cell's value may itself be too low."}, "charge_before": 2, "captures": "hole", "zero_phonon_line_eV": 1.16, "relaxation_energy_eV": 0.45, "mean_phonon_energy_meV": 16, "huang_rhys_factor": 29.0, "classical_barrier_to_nonradiative_capture_eV": 0.27, "emission_peak_if_radiative_eV": 0.71, "emission_width_at_300_K_eV": 0.37}}, "bader_charges": {"method": "Bader's partition of r²SCAN+rVV10's density in our DFT code, on VASP's structures and spins, in units of e. They are usually much smaller than formal charges.", "by_the_cell's_charge": {"+3": {"guest": 2.26, "nearest_neighbours": [{"element": "Se", "count": 4, "mean_charge": -1.06, "in_the_perfect_crystal": -0.82}]}, "+2": {"guest": 2.25, "nearest_neighbours": [{"element": "Se", "count": 4, "mean_charge": -1.07, "in_the_perfect_crystal": -0.82}]}, "+1": {"guest": 2.12, "nearest_neighbours": [{"element": "Cd", "count": 1, "mean_charge": -0.12, "in_the_perfect_crystal": 0.82}, {"element": "Se", "count": 3, "mean_charge": -1.07, "in_the_perfect_crystal": -0.82}]}}}, "second_code": {"method": "Our DFT code repeated the stable states in r²SCAN+rVV10 as single points on VASP's structures and spins, with its own PAW files and its own energies of the elements. It then searched each for a lower electronic state, with the spin free and the atoms held. The structures, the band edges, any change in a larger supercell and any hydrogen-like estimate are taken from the first calculation, so those aren't checked.", "levels_above_valence_band": {"(+3/+2)": {"VASP_eV": 1.16, "dft_eV": 1.19, "difference_as_percent_of_the_gap": 1.9}, "(+2/+1)": {"VASP_eV": 1.22, "dft_eV": 1.24, "difference_as_percent_of_the_gap": 1.1}}, "formation_energy_from_the_elements_in_mid_gap": {"VASP_eV": 0.27, "dft_eV": 0.21, "difference_as_percent": -24.2}, "search_by_charge": {"+3": "It found no state more than 0.05 eV lower.", "+2": "It found no state more than 0.05 eV lower.", "+1": "It found no state more than 0.05 eV lower."}}, "g0w0": {"method": "Our DFT code ran G₀W₀ from r²SCAN, without spin–orbit coupling, on the host's own cell, with a k-mesh of 4×4×3, and on the defect's closed shells, with the supercell's 48 sites and one k-point. A closed shell's quasiparticle gives the level with the atoms held, and our own code corrects that for the cell's size, taking its charge as a point. VASP's energy of the relaxation that follows is added where an electron leaves, and subtracted where one arrives. A level that takes several electrons at once is the mean of its steps. These levels weren't converged in the cell's size or checked against measurements, and a d or f level can depend strongly on the functional from which G₀W₀ starts.", "host's_gap_eV": 1.81, "levels": {"(+3/+2)": {"r²SCAN+rVV10's_level_as_percent_of_HSE06's_gap": 73, "G₀W₀'s_level_above_its_valence_band_eV": 1.28, "as_percent_of_its_gap": 71, "steps": [{"from_charge": 3, "to_charge": 2, "G₀W₀'s_level_with_the_atoms_held_eV": 1.66, "r²SCAN+rVV10's_relaxation_energy_eV": 0.2, "change_in_a_larger_supercell_eV": -0.19}]}, "(+2/+1)": {"r²SCAN+rVV10's_level_as_percent_of_HSE06's_gap": 77, "G₀W₀'s_level_above_its_valence_band_eV": 1.25, "as_percent_of_its_gap": 69, "steps": [{"from_charge": 1, "to_charge": 2, "G₀W₀'s_level_with_the_atoms_held_eV": -0.1, "r²SCAN+rVV10's_relaxation_energy_eV": 1.51, "change_in_a_larger_supercell_eV": -0.16}]}}}}, "HSE06": {"method": {"name": "HSE06 supercell at one k-point, with the atoms relaxed from where r²SCAN+rVV10 left them after a search in PBEsol, and from the structures that were supplied afterwards, and corrected for its size, with r²SCAN+rVV10's changes of energy in a larger supercell of 96 atoms at four k-points", "program": "Our DFT code, after the semilocal runs in VASP 6.6.1, with our own scripts for the search, the relaxations and the size correction", "known_error": "As it's run here, against 9 measured levels of interstitials (all in Si or Ge), this method was 0.13 eV off on average, or 12% of the gap (28% at worst), where guessing mid-gap is 26% off. Any that it didn't find in the gap (2) count as at its edge. That missed our pass mark, since it lacked over a fifth of the levels. It gave no value for 1 more. The tests of the method as it's run here weren't blind: the calculation, and our rules for which values count, were refined after results on those cases had been seen, though nothing was fitted to them."}, "values": {"host_band_gap_eV": 1.58, "stable_charges": [3, 2, 1, 0], "further_charges_may_be_stable": true, "transition_levels": [{"charges": "+3/+2", "above_valence_band_eV": 1.26, "below_conduction_band_eV": 0.33}, {"charges": "+2/+1", "above_valence_band_eV": 1.29, "below_conduction_band_eV": 0.29}, {"charges": "+1/0", "rests_on": "a hydrogen-like model with r²SCAN's band mass", "above_valence_band_eV": 1.57, "below_conduction_band_eV": 0.02, "kind": "shallow donor"}], "capture_of_a_carrier": {"check_of_the_relaxation_energy": {"method": "r²SCAN+rVV10 in VASP, on its own structures, corrected for each cell's size", "in_the_first_supercell_at_one_k_point_eV": 0.45, "in_96_atoms_with_four_k_points_eV": 0.36, "note": "If the defect's level is nearly degenerate, those four can hide a real Jahn–Teller distortion, and that cell's value may itself be too low."}, "charge_before": 2, "captures": "hole", "zero_phonon_line_eV": 1.26, "relaxation_energy_eV": 0.5, "mean_phonon_energy_meV": 16, "huang_rhys_factor": 30.2, "classical_barrier_to_nonradiative_capture_eV": 0.29, "emission_peak_if_radiative_eV": 0.76, "emission_width_at_300_K_eV": 0.38}}}, "DD-RSH-CAM": {"method": {"name": "DD-RSH-CAM supercell at one k-point, with the atoms relaxed from where r²SCAN+rVV10 left them after a search in PBEsol, and from the structures that were supplied afterwards, and corrected for its size, with r²SCAN+rVV10's changes of energy in a larger supercell of 96 atoms at four k-points", "program": "Our DFT code, after the semilocal runs in VASP 6.6.1, with our own scripts for the search, the relaxations and the size correction", "known_error": "As it's run here, against 9 measured levels of interstitials (all in Si or Ge), this method was 0.23 eV off on average, or 20% of the gap (54% at worst), and mostly too high, where guessing mid-gap is 26% off. Any that it didn't find in the gap (2) count as at its edge. That missed our pass mark, since it lacked over a fifth of the levels. It gave no value for 1 more. The tests of the method as it's run here weren't blind: the calculation, and our rules for which values count, were refined after results on those cases had been seen, though nothing was fitted to them."}, "values": {"host_band_gap_eV": 2.1, "stable_charges": [3, 2, 1, 0], "further_charges_may_be_stable": true, "transition_levels": [{"charges": "+3/+2", "above_valence_band_eV": 1.63, "below_conduction_band_eV": 0.47}, {"charges": "+2/+1", "above_valence_band_eV": 1.68, "below_conduction_band_eV": 0.42}, {"charges": "+1/0", "rests_on": "a hydrogen-like model with r²SCAN's band mass", "above_valence_band_eV": 2.09, "below_conduction_band_eV": 0.02, "kind": "shallow donor"}], "capture_of_a_carrier": {"check_of_the_relaxation_energy": {"method": "r²SCAN+rVV10 in VASP, on its own structures, corrected for each cell's size", "in_the_first_supercell_at_one_k_point_eV": 0.45, "in_96_atoms_with_four_k_points_eV": 0.36, "note": "If the defect's level is nearly degenerate, those four can hide a real Jahn–Teller distortion, and that cell's value may itself be too low."}, "charge_before": 2, "captures": "hole", "zero_phonon_line_eV": 1.63, "relaxation_energy_eV": 0.53, "mean_phonon_energy_meV": 17, "huang_rhys_factor": 32.0, "classical_barrier_to_nonradiative_capture_eV": 0.57, "emission_peak_if_radiative_eV": 1.1, "emission_width_at_300_K_eV": 0.4}}}}, "agreement": "The functionals r²SCAN+rVV10, HSE06 and DD-RSH-CAM agree that this defect can turn positive (a donor level), and that it is stable at a charge of +3, +2, +1 and 0. A level counts here however deep it is, and needn't dope the crystal. Further charges may be stable in each. Of the levels that can be compared, (+3/+2) differs most: r²SCAN+rVV10, HSE06 and DD-RSH-CAM put it 73%, 80% and 78% of the way up their gaps, and differ by 7% of the gap. These results aren't independent: they share the structures that were supplied, the hybrids otherwise start from r²SCAN+rVV10's structures and spins, or from each other's, and try no other charge, and r²SCAN+rVV10 takes HSE06's band edges.", "formation_energy_from_the_elements_in_mid_gap": {"about": "The guest comes from its element at 0 K, and any atom that it replaces returns to its own, so no compound limits their chemical potentials. The Fermi level is in the middle of HSE06's gap, and each method has its own lowest charge there. The elements have r²SCAN's structures and magnetic orders in each method, but for weak moments and moves worth under 0.05 eV, and any change that r²SCAN found in a larger supercell is added in each. Unless it's noted otherwise, the r²SCAN and rev-vdW-DF2 values are VASP's, shifted by our DFT code's difference from it on single points in r²SCAN. The HSE06 value comes from the same code and supercells as its levels, with no dispersion forces. The rev-vdW-DF2 value comes from single points in VASP on r²SCAN's structures and spins, at each charge within 0.5 eV of the lowest in r²SCAN. HSE06's and rev-vdW-DF2's formation energies haven't been checked against measurements.", "r²SCAN+rVV10": {"program": "VASP, shifted towards our DFT code", "charge": 3, "energy_eV": 0.21}, "HSE06": {"program": "our DFT code", "charge": 3, "energy_eV": 0.28, "by_charge_with_fermi_level_at_valence_band_top_eV": {"+3": -2.1, "+2": -0.84, "+1": 0.45}}, "rev-vdW-DF2": {"program": "VASP, shifted towards our DFT code", "charge": 3, "energy_eV": 0.2}, "agreement": {"on_the_sign": "they agree", "spread_eV": 0.08, "spread_as_percent_of_the_mean_size": 35}}, "explaining_quantities": {"about": "These are for the first supercell, and the charges that came out stable, except those whose energy is only an estimate. Each functional relaxes from the last one's structure, and stops once it's predicted to gain under 8 meV more (16 in r²SCAN, after its first step), so distances may be a few hundredths of an Å off its own minimum, or still the last one's. One k-point can split bonds that should be equal, by as much as 6% for a soft centre in a narrow gap, and so a splitting of that size doesn't show a real distortion. A guest's move off its site may be false too. Orbitals are Kohn–Sham ones at the supercell's one k-point, which misses the band edges, and count from that functional's own valence-band top with no correction for the cell's charge, so they aren't transition levels. The nearest atoms needn't all be bonded.", "host_band_edges_on_r²SCAN+rVV10's_structure_with_the_mean_potentials_aligned": {"r²SCAN+rVV10": {"valence_band_top_eV": 0.0, "conduction_band_bottom_eV": 1.07}, "HSE06": {"valence_band_top_eV": -0.29, "conduction_band_bottom_eV": 1.3}}, "host_static_permittivity_in_r²SCAN_principal_values": [9.4, 9.4, 9.9], "r²SCAN+rVV10": {"moments_and_shares": "within VASP's atomic spheres", "by_charge": {"+3": {"nearest_atoms_Å": {"Se": [2.4, 2.4, 2.42, 2.44]}, "largest_move_of_a_host_atom_Å": 3.48, "the_cell's_moment_μB": 0, "highest_filled_orbital": {"eV": -0.26, "percent_on_the_guest": 0}, "lowest_empty_orbital": {"eV": 1.8, "percent_on_the_guest": 0}}, "+2": {"nearest_atoms_Å": {"Se": [2.4, 2.4, 2.42, 2.44]}, "largest_move_of_a_host_atom_Å": 3.45, "the_cell's_moment_μB": 1, "moment_on_the_guest_μB": 0.0, "highest_filled_orbital": {"eV": 1.38, "percent_on_the_guest": 0}, "lowest_empty_orbital": {"eV": 1.72, "percent_on_the_guest": 0}}, "+1": {"nearest_atoms_Å": {"Se": [2.41, 2.41, 2.42], "Cd": [2.47]}, "largest_move_of_a_host_atom_Å": 2.02, "the_cell's_moment_μB": 0, "highest_filled_orbital": {"eV": 0.17, "percent_on_the_guest": 7}, "lowest_empty_orbital": {"eV": 2.06, "percent_on_the_guest": 1}}}}, "HSE06": {"moments_and_shares": "Hirshfeld's and Voronoi's, in our DFT code", "by_charge": {"+3": {"nearest_atoms_Å": {"Se": [2.4, 2.4, 2.42, 2.44]}, "largest_move_of_a_host_atom_Å": 3.47, "the_cell's_moment_μB": 0, "highest_filled_orbital": {"eV": -0.28, "percent_on_the_guest": 0}, "lowest_empty_orbital": {"eV": 2.33, "percent_on_the_guest": 1}}, "+2": {"nearest_atoms_Å": {"Se": [2.4, 2.4, 2.42, 2.44]}, "largest_move_of_a_host_atom_Å": 3.44, "the_cell's_moment_μB": 1, "moment_on_the_guest_μB": 0.01, "highest_filled_orbital": {"eV": 1.59, "percent_on_the_guest": 1}, "lowest_empty_orbital": {"eV": 2.24, "percent_on_the_guest": 1}}, "+1": {"nearest_atoms_Å": {"Se": [2.42, 2.43, 2.43], "Cd": [2.47]}, "largest_move_of_a_host_atom_Å": 2.0, "the_cell's_moment_μB": 0, "highest_filled_orbital": {"eV": 0.24, "percent_on_the_guest": 15}, "lowest_empty_orbital": {"eV": 2.59, "percent_on_the_guest": 2}}}}, "DD-RSH-CAM": {"moments_and_shares": "Hirshfeld's and Voronoi's, in our DFT code", "by_charge": {"+3": {"nearest_atoms_Å": {"Se": [2.39, 2.39, 2.41, 2.43]}, "largest_move_of_a_host_atom_Å": 3.47, "the_cell's_moment_μB": 0, "highest_filled_orbital": {"eV": -0.28, "percent_on_the_guest": 0}, "lowest_empty_orbital": {"eV": 2.86, "percent_on_the_guest": 1}}, "+2": {"nearest_atoms_Å": {"Se": [2.39, 2.39, 2.41, 2.43]}, "largest_move_of_a_host_atom_Å": 3.44, "the_cell's_moment_μB": 1, "moment_on_the_guest_μB": 0.01, "highest_filled_orbital": {"eV": 1.78, "percent_on_the_guest": 1}, "lowest_empty_orbital": {"eV": 2.77, "percent_on_the_guest": 1}}, "+1": {"nearest_atoms_Å": {"Se": [2.41, 2.42, 2.42], "Cd": [2.48]}, "largest_move_of_a_host_atom_Å": 2.0, "the_cell's_moment_μB": 0, "highest_filled_orbital": {"eV": 0.38, "percent_on_the_guest": 16}, "lowest_empty_orbital": {"eV": 3.11, "percent_on_the_guest": 2}}}}}, "structure": {"host": {"relaxed_in": "r²SCAN+rVV10", "relaxed_by": "our DFT code", "cell": {"a": 4.316, "c": 7.043}, "sites": [["Cd", "2b", "1/3", "2/3", 0], ["Se", "2b", "1/3", "2/3", 0.3757]], "starting_structure": "a measured one from the Crystallography Open Database"}, "defect_in_r²SCAN+rVV10": {"supercell_vectors_Å": [[8.633, 0.0, -7.043], [-4.316, 7.476, -7.043], [4.316, 7.476, 7.043]], "the_16_nearest_atoms_from_the_guest_by_charge_Å": {"+3": [["Se", -0.08, -0.03, 2.39], ["Se", 1.96, 1.13, -0.8], ["Se", -1.95, 1.13, -0.88], ["Se", 0.07, -2.25, -0.94], ["Cd", 2.21, -0.63, -2.75], ["Cd", 2.11, 1.19, 3.39], ["Cd", 0.08, -2.51, 3.38], ["Cd", -4.24, -0.07, -0.22], ["Cd", -2.11, -3.71, -0.17], ["Cd", -2.05, 1.17, -3.56], ["Cd", -2.13, 3.71, -0.1], ["Cd", -2.21, 1.24, 3.46], ["Cd", 4.33, 0.03, 0.06], ["Cd", 2.19, -3.75, -0.05], ["Cd", 2.14, 3.8, -0.13], ["Se", 0.11, -0.09, -4.53]], "+2": [["Se", 1.94, 1.17, -0.8], ["Se", -0.06, -0.02, 2.4], ["Se", -1.94, 1.12, -0.92], ["Se", -0.01, -2.29, -0.86], ["Cd", 2.16, -0.74, -2.69], ["Cd", 2.12, 1.22, 3.4], ["Cd", 0.0, -2.5, 3.37], ["Cd", -4.21, -0.1, -0.23], ["Cd", -2.12, 3.69, -0.12], ["Cd", -2.2, 1.24, 3.43], ["Cd", 4.27, 0.0, 0.0], ["Cd", 2.17, -3.73, -0.07], ["Cd", -2.17, -3.73, -0.09], ["Cd", 2.12, 3.79, -0.07], ["Cd", -2.12, 1.2, -3.61], ["Cd", -0.02, -2.58, -3.62]], "+1": [["Se", -0.18, -2.25, -0.85], ["Se", -0.35, 0.21, 2.38], ["Se", 1.86, 1.31, -0.83], ["Cd", -1.87, 1.04, -1.25], ["Cd", 1.78, 1.5, 3.36], ["Cd", 2.0, -3.59, -0.17], ["Cd", 1.7, 1.45, -3.53], ["Cd", -0.41, -2.2, -3.52], ["Cd", -0.42, -2.25, 3.5], ["Cd", 4.18, 0.23, -0.05], ["Cd", -2.49, -3.38, -0.05], ["Cd", 1.73, 3.89, -0.03], ["Se", -0.62, 0.34, -4.26], ["Cd", -2.57, 1.49, 3.27], ["Se", 1.78, -3.29, 2.45], ["Se", 4.03, -2.21, -1.02]]}}}, "notes": {"on all the methods": ["Charges from +3 to +1 were calculated, in a supercell of 48 atoms whose images lie 11.1 Å apart. There, at one mean-value k-point, away from Γ, VASP relaxed 54 defect structures with PBEsol, and then, with r²SCAN+rVV10, the best at each charge that the defect held. A relaxation stops, often at its first step in the second functional, once it is predicted to gain under 4 meV more in the first or 8 meV in the second (16 after its first step), and that gain is counted. One that runs out of steps may have up to 50 meV left. The size correction (after Kumagai and Oba) uses a static permittivity of 9.4 to 10.0 by axis. Of the structures in PBEsol, 36 began from random places, at charges of +3, +2 and +1. Where PBEsol left other forms near the best there, the lowest few were relaxed in r²SCAN+rVV10 too. Last, one in PBEsol began from the best structure of a nearby charge. That stage, with its finds carried to nearby charges, lowered the first supercell's own state by 0.13 eV at +3, 0.13 eV at +2 and 0.35 eV at +1. After all that, two more structures were supplied, since earlier runs suggested a lower state or a further stable charge. At +3 there was one that this study's own search had found and set aside, since atoms that it pushes outwards end in the far half of the first supercell. At +2 there was one that we had relaxed in PBEsol from a form that this study's own search had set aside. Each was relaxed in r²SCAN+rVV10 in the first supercell and, if it was sound there, in the larger one, which decides. That lowered r²SCAN+rVV10's own state by 0.31 eV at +3 and 0.39 eV at +2. A form that had been set aside was also relaxed in PBEsol at any nearby charges that the defect held, and was supplied there only if it then seemed likely to win. At +3 one Cd that has left its site ends 5.7 Å from the defect's centre in the first supercell. Such a form may be two defects that would part further in a crystal, and the size correction takes its charge as one point, so its energy is less sure than usual.", "No run was made at a charge of 0, so a deeper state there isn't ruled out. No run was made at a negative charge, since the search stops where PBEsol shows no level of the defect's own for more electrons, so such a state isn't ruled out. No search was made for a distortion that traps its electron on the host's atoms, and one so light is taken to stay free.", "But for what was supplied, only its likeliest places and some random ones were calculated, so a lower one may have been missed.", "A guest that takes a host atom's site, and leaves that atom between the others, can count as this defect too, but the search often misses such forms. The values aren't compared with those of the two as separate defects, which may cost less.", "At a charge of +3, +2 and +1 it has in effect taken one Cd's site in the first supercell, so the atom without a site is the host's.", "Only the nearest neighbours are listed, so longer bonds may be left out.", "Every value leaves out spin–orbit coupling, which in r²SCAN+rVV10 narrows the host's gap by 0.12 eV (11%).", "The host was relaxed with its symmetry kept. On a coarser k-mesh that both codes took, VASP's gap with the supercell's PAW files differs from our DFT code's in HSE06 by −0.005 eV (−0.3%), and in DD-RSH-CAM by +0.011 eV (+0.5%).", "DD-RSH-CAM's share of exact exchange comes from the electronic permittivity in r²SCAN, and wasn't made self-consistent. Fitted to the screening in the random-phase approximation on r²SCAN's bands, its inverse range is 1.19 Å⁻¹.", "The search can still miss a lower structure. In 91 settled defects of a random sample, twelve further random starting structures at each charge that they held lowered the least energy at some Fermi level by over 0.1 eV in 11, in r²SCAN's first supercell. The median of those falls was 0.4 eV (17% of the gap), and the largest 1.9 eV. Counting unstable charges too, 27 of 424 states fell by over 0.1 eV. This record's values include no such further random structures.", "At a charge of +3, +2 and +1, the stage with random starts replaced the search's earlier state, for a gain of under 0.5 eV. That earlier state didn't go on to any larger supercell or hybrid, where it could be the lower. ", "To scale any error here, 0.1 eV is 6.3% of this crystal's gap in HSE06. The tests and other runs of ours that the methods' notes cite mostly used earlier builds of the programs."], "on r²SCAN+rVV10": ["Aligned by the mean electrostatic potential, HSE06's valence-band top lies 0.29 eV below r²SCAN+rVV10's, and its conduction-band bottom 0.22 eV above r²SCAN+rVV10's, whose gap is 1.07 eV with the supercell's settings. Unless it is said below, a deep level stays put while those edges move, so its depth changes by that edge's shift.", "With r²SCAN+rVV10, VASP also relaxed the states that are stable or nearly so in a larger supercell, of 96 atoms whose images lie 14.1 Å apart, and corrected them likewise. That changed their energies by +0.26 eV at +3, +0.07 eV at +2 and −0.08 eV at +1. In that cell they and the perfect crystal were last relaxed with four k-points in place of one, which by itself changed their energies by up to 0.01 eV. The results include those changes, while the structures and the relaxation that follows a capture are the first cell's. Any other charge takes the change of the nearest one that was repeated. Counting from the valence-band top, the first cell alone gave (+3/+2) at 1.35 eV; (+2/+1) at 1.38 eV; (+1/0) shallow, about 0.017 eV from the conduction-band bottom by a hydrogen-like model. A still larger cell might move (+3/+2), (+2/+1) and the formation energy by up to as much again, either way.", "The level (+1/0) is shallow: no supercell had that charge, and a hydrogen-like model with a calculated band mass of 0.11 free-electron masses binds it by roughly 0.017 eV.", "At a charge of +3, it has 4 Se at 2.40 to 2.44 Å, and one Cd atom has moved 3.5 Å away from it. At a charge of +2, with one unpaired electron and 34% of the atoms' spin on one Cd, it has 4 Se at 2.40 to 2.44 Å, and one Cd atom has moved 3.5 Å away from it. At a charge of +1, it has 3 Se at 2.42 Å and 1 Cd at 2.47 Å, and one Cd atom has moved 2.0 Å away from it.", "From its element at 0 K, whatever else that would form, it costs 0.44 eV less.", "At a charge of +2 the defect can capture a hole from the valence-band top, which frees 1.16 eV. The atoms then move, by 5.8 amu^½ Å in mass-weighted distance, and give 0.45 eV to phonons, so the emission peaks at 0.71 eV. Of that relaxation, 0.16 eV is the correction for the cell's size, mostly for the ions' polarisation beyond it. The motion and its forces are only those within the cell. By the forces that set off that motion, the phonons' mean energy is 16 meV, and so the Huang–Rhys factor is 29. That makes the band 0.20 eV wide at half its height in the cold, and 0.37 eV at 300 K. The two states' parabolas cross 0.27 eV up, which is the classical barrier to capture without light. Any error in HSE06's gap passes into these energies. Stiff modes rule the phonons' mean energy, so the Huang–Rhys factor is a lower bound. In our tests of an earlier version of this method in GaN, emission peaks were 0.15 to 0.9 eV too low, or 4 to 26% of its gap.", "With the Fermi level less than 0.58 eV above the valence-band top its energy is below zero, so it would form until it had pushed the Fermi level back.", "The size correction reaches 1.6 eV in the first supercell, so the energy at a charge of +3 is less sure. The charge +2 is stable by only 0.03 eV, which is within this method's error, so it may not be stable at all.", "The chemical potentials rest on energies at 0 K in r²SCAN+rVV10, by our DFT code, of the elements, the host and any competing phases, each relaxed within its symmetry and searched for lower magnetic states in small cells. Those phases were picked from lists of known and predicted crystals by earlier calculations and learned potentials' estimates, so one may have been missed. Unmeasured cells that seem to be only the host with a little of the guest weren't counted."], "on HSE06": ["Our DFT code then relaxed the perfect cell and five of the defect's structures in HSE06, on the same lattice but without dispersion forces. The perfect cell's atoms hardly moved. The valence-band top and the gap of 1.58 eV are HSE06's by our DFT code for the crystal's own cell, whose atoms were relaxed likewise, but on a k-mesh and with its symmetry kept. That hardly changed the gap.", "At each structure's end our DFT code searched for a lower electronic state, with the net spin free. The atoms were held in that search, so it can miss a state that is lower only once they have moved. For the states that count it found none more than 0.03 eV lower.", "Last, this hybrid relaxed the defect straight from each supplied structure. At +3 and +2 that gave the state that counts, whose gain on relaxing is from there.", "With r²SCAN+rVV10, VASP also relaxed the states that are stable or nearly so in a larger supercell, of 96 atoms whose images lie 14.1 Å apart, and corrected them likewise. That changed their energies by +0.26 eV at +3, +0.07 eV at +2 and −0.08 eV at +1. In that cell they and the perfect crystal were last relaxed with four k-points in place of one, which by itself changed their energies by up to 0.01 eV. HSE06 wasn't run in that cell, and its energies at those charges are given the same changes. A still larger cell might move a level by up to as much again, either way. Any other charge takes the change of the nearest one that was repeated.", "As the Fermi level rises through the gap, the defect's charge goes from +3 to +2, then +1, then 0. (+3/+2) lies 1.26 eV above the valence-band top and 0.33 eV below the conduction-band bottom. (+2/+1) lies 1.29 eV above the valence-band top and 0.29 eV below the conduction-band bottom. (+1/0) is shallow: no supercell had that charge, and a hydrogen-like model with a calculated band mass of 0.11 free-electron masses binds it by roughly 0.017 eV. No negative state was found to be stable in the gap.", "Counting from the valence-band top, the study from r²SCAN+rVV10's energies, in the same gap, has (+3/+2) at 1.16 eV; (+2/+1) at 1.22 eV; (+1/0) shallow, about 0.017 eV from the conduction-band bottom by a hydrogen-like model.", "At a charge of +3, it has 4 Se at 2.40 to 2.44 Å, and one Cd atom has moved 3.5 Å away from it. At a charge of +2, with one unpaired electron and 31% of the atoms' spin on one Cd, it has 4 Se at 2.40 to 2.44 Å, and one Cd atom has moved 3.4 Å away from it. At a charge of +1, it has 3 Se at 2.42 Å and 1 Cd at 2.47 Å, and one Cd atom has moved 2.0 Å away from it.", "The defect's own relaxation in HSE06 gained 0.02 eV at +3, 0.02 eV at +2 and 0.03 eV at +1.", "At a charge of +2 the defect can capture a hole from the valence-band top, which frees 1.26 eV. The atoms then move, by 5.7 amu^½ Å in mass-weighted distance, and give 0.50 eV to phonons, so the emission peaks at 0.76 eV. Of that relaxation, 0.17 eV is the correction for the cell's size, mostly for the ions' polarisation beyond it. The motion and its forces are only those within the cell. By the forces that set off that motion, the phonons' mean energy is 16 meV, and so the Huang–Rhys factor is 30. That makes the band 0.21 eV wide at half its height in the cold, and 0.38 eV at 300 K. The two states' parabolas cross 0.29 eV up, which is the classical barrier to capture without light. Any error in HSE06's gap passes into these energies. Stiff modes rule the phonons' mean energy, so the Huang–Rhys factor is a lower bound. This hybrid's light, as it's calculated here, wasn't checked against measurement.", "A shallow level's depth isn't the hybrid's own, since the model takes the mass and permittivity that the study in r²SCAN used. The charge +2 is stable by only 0.02 eV, which is within this method's error, so it may not be stable at all."], "on DD-RSH-CAM": ["Our DFT code then relaxed the perfect cell and five of the defect's structures in DD-RSH-CAM, on the same lattice but without dispersion forces. The perfect cell's atoms hardly moved. The valence-band top and the gap of 2.10 eV are DD-RSH-CAM's by our DFT code for the crystal's own cell, whose atoms were relaxed likewise, but on a k-mesh and with its symmetry kept. That hardly changed the gap. DD-RSH-CAM's share of exact exchange falls from 100% at short range to 16% at long range, which is the inverse of the crystal's electronic permittivity, and is half way between at 0.4 Å.", "At each structure's end our DFT code searched for a lower electronic state, with the net spin free. The atoms were held in that search, so it can miss a state that is lower only once they have moved. For the states that count it found none more than 0.03 eV lower.", "Last, this hybrid relaxed the defect straight from each supplied structure. At +3 and +2 that gave the state that counts, whose gain on relaxing is from there.", "With r²SCAN+rVV10, VASP also relaxed the states that are stable or nearly so in a larger supercell, of 96 atoms whose images lie 14.1 Å apart, and corrected them likewise. That changed their energies by +0.26 eV at +3, +0.07 eV at +2 and −0.08 eV at +1. In that cell they and the perfect crystal were last relaxed with four k-points in place of one, which by itself changed their energies by up to 0.01 eV. DD-RSH-CAM wasn't run in that cell, and its energies at those charges are given the same changes. A still larger cell might move a level by up to as much again, either way. Any other charge takes the change of the nearest one that was repeated.", "As the Fermi level rises through the gap, the defect's charge goes from +3 to +2, then +1, then 0. (+3/+2) lies 1.63 eV above the valence-band top and 0.47 eV below the conduction-band bottom. (+2/+1) lies 1.68 eV above the valence-band top and 0.42 eV below the conduction-band bottom. (+1/0) is shallow: no supercell had that charge, and a hydrogen-like model with a calculated band mass of 0.11 free-electron masses binds it by roughly 0.017 eV. No negative state was found to be stable in the gap.", "Counting from the valence-band top, the study from r²SCAN+rVV10's energies, in HSE06's gap of 1.6 eV, has (+3/+2) at 1.16 eV; (+2/+1) at 1.22 eV; (+1/0) shallow, about 0.017 eV from the conduction-band bottom by a hydrogen-like model. That puts (+3/+2) 0.43 eV and (+2/+1) 0.36 eV below HSE06's conduction-band bottom.", "At a charge of +3, it has 4 Se at 2.39 to 2.43 Å, and one Cd atom has moved 3.5 Å away from it. At a charge of +2, with one unpaired electron and 32% of the atoms' spin on one Cd, it has 4 Se at 2.39 to 2.43 Å, and one Cd atom has moved 3.4 Å away from it. At a charge of +1, it has 3 Se at 2.42 Å and 1 Cd at 2.48 Å, and one Cd atom has moved 2.0 Å away from it.", "The defect's own relaxation in DD-RSH-CAM gained 0.03 eV at +3, 0.03 eV at +2 and 0.02 eV at +1.", "At a charge of +2 the defect can capture a hole from the valence-band top, which frees 1.63 eV. The atoms then move, by 5.7 amu^½ Å in mass-weighted distance, and give 0.53 eV to phonons, so the emission peaks at 1.10 eV. Of that relaxation, 0.18 eV is the correction for the cell's size, mostly for the ions' polarisation beyond it. The motion and its forces are only those within the cell. By the forces that set off that motion, the phonons' mean energy is 17 meV, and so the Huang–Rhys factor is 32. That makes the band 0.22 eV wide at half its height in the cold, and 0.40 eV at 300 K. The two states' parabolas cross 0.57 eV up, which is the classical barrier to capture without light. Any error in DD-RSH-CAM's gap passes into these energies. Stiff modes rule the phonons' mean energy, so the Huang–Rhys factor is a lower bound. This hybrid's light, as it's calculated here, wasn't checked against measurement.", "A shallow level's depth isn't the hybrid's own, since the model takes the mass and permittivity that the study in r²SCAN used. The charge +2 is stable by only 0.03 eV, which is within this method's error, so it may not be stable at all."]}, "run_times": ["HSE06 single point, with a search for lower states, in our DFT code, 2 runs (48 to 49 atoms): 107 to 189 s each on 8 vCPUs (AMD EPYC, Intel Xeon).", "HSE06 relaxation, with a search for lower states, in our DFT code, 6 runs (48 to 49 atoms): 92 to 512 s each on 8 vCPUs (AMD EPYC, Intel Xeon).", "HSE06 band edges of the host in our DFT code (4 atoms): 6 s on 16 vCPUs (AMD EPYC).", "HSE06 relaxation of the host's own cell in our DFT code (4 atoms): 55 s on 8 vCPUs (Intel Xeon).", "DD-RSH-CAM single point, with a search for lower states, in our DFT code, 2 runs (48 to 49 atoms): 156 to 236 s each on 8 vCPUs (AMD EPYC, Intel Xeon).", "DD-RSH-CAM relaxation, with a search for lower states, in our DFT code, 6 runs (48 to 49 atoms): 107 to 547 s each on 8 vCPUs (AMD EPYC, Intel Xeon).", "DD-RSH-CAM band edges of the host in our DFT code (4 atoms): 9 s on 16 vCPUs (AMD EPYC).", "DD-RSH-CAM relaxation of the host's own cell in our DFT code (4 atoms): 51 s on 8 vCPUs (Intel Xeon).", "HSE06 single point of a reference in our DFT code (1 atoms): 11 s on 8 vCPUs (AMD EPYC).", "r²SCAN+rVV10 single point, with a search for lower states, in our DFT code, 4 runs (48 to 49 atoms): 43 to 73 s each on 8 vCPUs (AMD EPYC, Intel Xeon).", "r²SCAN+rVV10 single point of a reference in our DFT code (1 atoms): 2 s on 8 vCPUs (AMD EPYC).", "G₀W₀ of the host in our DFT code (4 atoms): 16 s on 16 vCPUs (AMD EPYC).", "G₀W₀ of a doped supercell in our DFT code, 2 runs (49 atoms): 74 to 172 s each on 16 vCPUs (AMD EPYC)."]}